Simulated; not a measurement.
{"material": "amorphous SiO₂/largely crystalline HfO₂ with an oxide layer of 75% Tl and 25% Sc", "family": "dipole layers between amorphous silica and largely crystalline hafnia", "design": {"dopant": "Sc", "codopant": "Tl", "share": 75}, "added_cations_1e14_per_cm2": {"Sc": 1.81, "Tl": 5.44}, "method": "Learned potentials made this structure. NEP89 quenched the two films, and PET-MAD relaxed them, and then, with every mass set to 25 u, melted the middle of the stack at 5000 K, held it at 3200 K for 4.5 ps, cooled it to 1400 K in 9 ps and then to 100 K, and relaxed it. r²SCAN at 500 eV (PAW, Γ point, dipole correction) then relaxed it for up to 12 steps, towards 0.12 eV/Å. Atoms tagged 0 stayed where the potentials put them, and those tagged 2 moved as one body. The undoped stacks' and crystalline oxides' values were calculated beforehand in the DFT code, with the same PAW files. A threshold shift is the vacuum step of a blank, which is the same stack with a layer of HfO₂, less this stack's.", "check_against_measurements": "This method missed its check: for six elements, differences between mean shifts were 0.32 V off, where 0.25 was allowed and predicting no change gives 0.44. That supports a large change's direction, and not its size. The other quantities are unchecked. Measured with Sc alone, in other stacks: −0.05 V for a whole film of its oxide, with fixed charge taken out (Adachi et al., ECS Transactions 11(4), 157, 2007). No measured shift was compared for Tl.", "limits": "There is no silicon channel, gate metal or fixed charge, and the layer was put at the interface by hand. The potentials have no explicit long-range electrostatics. PET-MAD's energies favour large dipoles more than r²SCAN's do, so it probably exaggerates differences between layers. The slab's free faces can set its gap. The melt's height is fixed by an assumed volume for each oxide, which the added thickness mostly repeats.", "note": "This is one small glass. Its step scatters from glass to glass by 0.6 to 1.2 V, depending on the layer, so only the mean of many is a prediction. A state's shares are as the DFT code divides it among the atoms, and another division would give other shares.", "zero_of_the_shifts": "The blank only adds HfO₂ to HfO₂, which should shift nothing, yet its vacuum step lies 0.26 ± 0.05 V from that of the stack with no layer, for an unknown cause. So the zero of these shifts is unsure by about that much, and those from the blank were mostly more negative than the measured ones.", "threshold_shift_of_all_cells_V": {"mean": -1.043, "standard_error": 0.072, "cells": 125, "mean_from_the_stack_with_no_layer": -0.776}, "r2SCAN": {"vacuum_step_hafnia_less_silica_eV": -0.704, "slab_gap_eV": 3.692, "highest_filled_state_shares": {"O": 0.63, "Si": 0.02, "Hf": 0.01, "Sc": 0.0, "Tl": 0.35}, "lowest_empty_state_shares": {"O": 0.31, "Si": 0.01, "Hf": 0.06, "Sc": 0.03, "Tl": 0.59}, "threshold_shift_V": -0.914, "largest_force_left_eV_per_angstrom": 0.077, "dopants": {"Sc": {"effective_coordination_number": 3.95, "oxygen_bond_angstrom": 1.976, "share_of_its_oxygens_on_Si": 0.43, "share_of_its_oxygens_on_Hf": 0.43}, "Tl": {"effective_coordination_number": 3.12, "oxygen_bond_angstrom": 2.624, "share_of_its_oxygens_on_Si": 0.71, "share_of_its_oxygens_on_Hf": 0.36}}, "Si_O_Si_bridges": 44, "oxygens_on_one_Si": 8, "O_O_bonds": 0}, "structure_from_the_learned_potentials": {"cell_angstrom": [10.5, 10.5, 29.0], "elements": "O O O O Si O Si O O O O O Si O O Si Si Si O Si Si O O O Si O Si O O Si O O O Si O O O O O Si Si O O Si O O O O O Si Si O O O O O O Si Si O Si O O O Si Si O O Si O O Si O O Hf Hf O O O O O O O O O Hf Hf O Hf O Hf Hf Hf Hf O O Hf O Hf O O O O O O O O Hf Hf O Hf Hf Hf O O O Hf O O O O O O Hf O Hf O O O O O O Hf Hf O O O Hf O O O O Hf Hf Sc O O Tl O Tl Tl O Tl O Sc Tl O Tl", "tags": "10110000110111101011100100001110110111110001000101110100000011100101001011211212112221121211122221221211121222221122222121121111121221211112221211111111111111", "positions_angstrom": [[4.521, 5.647, 10.347], [8.443, 6.073, 7.761], [6.184, 5.721, 12.384], [5.631, 0.271, 11.972], [9.724, 2.888, 8.243], [2.887, 0.908, 7.947], [4.263, 3.494, 6.915], [10.034, 6.24, 5.751], [4.218, 9.588, 9.977], [2.527, 9.656, 11.871], [4.219, 4.968, 6.248], [9.812, 6.642, 9.866], [3.562, 1.756, 9.157], [6.916, 6.88, 10.015], [7.641, 7.382, 14.669], [7.697, 0.242, 5.772], [1.584, 0.1, 10.878], [8.454, 5.959, 6.128], [8.107, 0.718, 11.589], [9.073, 7.371, 15.477], [5.69, 6.52, 11.114], [3.634, 6.554, 8.11], [2.22, 6.694, 5.946], [0.944, 9.462, 9.887], [1.938, 1.7, 6.861], [7.77, 4.581, 5.538], [6.352, 8.117, 6.032], [4.83, 7.526, 5.888], [8.184, 4.818, 10.525], [5.47, 0.046, 10.379], [9.303, 2.851, 11.982], [3.028, 2.708, 6.159], [8.915, 8.834, 8.956], [8.279, 6.112, 9.445], [8.655, 2.882, 7.055], [9.347, 1.882, 9.491], [9.112, 5.85, 16.162], [10.388, 7.174, 18.181], [2.48, 1.391, 10.361], [9.388, 1.532, 11.08], [7.491, 9.409, 8.415], [9.236, 10.458, 5.329], [0.541, 7.594, 7.846], [3.567, 8.625, 11.099], [6.641, 9.567, 5.3], [3.904, 3.24, 8.507], [10.012, 4.357, 8.877], [6.77, 9.89, 9.746], [6.643, 8.289, 7.615], [3.195, 6.195, 9.592], [9.152, 4.441, 11.816], [4.888, 7.865, 11.708], [7.672, 0.173, 7.406], [2.662, 7.465, 10.445], [0.144, 10.117, 7.614], [0.609, 8.67, 5.445], [5.844, 3.1, 6.744], [0.024, 8.908, 8.694], [0.727, 7.261, 6.246], [7.322, 1.73, 5.22], [0.326, 5.331, 9.888], [0.253, 0.747, 11.548], [1.876, 5.271, 9.494], [1.306, 0.767, 5.689], [0.179, 10.134, 5.983], [6.981, 0.733, 12.826], [0.671, 2.4, 7.662], [0.198, 4.87, 11.43], [3.73, 6.478, 6.512], [7.495, 7.1, 5.486], [5.064, 1.43, 9.662], [7.357, 3.101, 6.127], [7.55, 5.117, 19.461], [7.485, 8.856, 19.932], [7.381, 7.112, 23.352], [1.113, 3.589, 19.597], [10.358, 7.489, 14.483], [8.528, 1.863, 23.78], [4.946, 1.882, 19.992], [8.855, 3.614, 21.967], [7.509, 1.976, 19.734], [10.251, 8.906, 20.1], [3.278, 5.359, 23.777], [0.881, 3.61, 21.774], [0.842, 8.862, 23.732], [1.132, 0.12, 19.625], [8.98, 1.784, 18.349], [8.53, 8.861, 23.78], [6.28, 3.586, 19.703], [6.129, 3.615, 21.767], [3.753, 8.809, 18.562], [3.704, 1.711, 18.198], [1.185, 7.107, 19.686], [7.381, 3.613, 23.353], [3.284, 8.866, 23.776], [6.088, 8.864, 23.721], [4.72, 8.865, 22.246], [10.109, 3.628, 18.148], [9.972, 8.863, 22.258], [3.283, 1.863, 23.776], [9.11, 8.732, 16.371], [3.6, 3.613, 21.959], [7.796, 0.059, 18.118], [5.053, 7.111, 18.177], [6.734, 2.124, 13.612], [3.604, 7.113, 21.967], [2.29, 8.862, 19.952], [4.72, 1.865, 22.246], [7.384, 0.111, 23.353], [0.839, 1.864, 23.734], [9.972, 1.864, 22.259], [2.134, 3.611, 23.357], [6.403, 0.094, 19.636], [5.74, 4.541, 15.042], [8.853, 7.116, 21.962], [6.084, 5.364, 23.724], [2.134, 7.113, 23.357], [6.13, 7.111, 21.765], [0.883, 7.116, 21.773], [5.003, 5.343, 20.133], [3.604, 0.115, 21.96], [2.288, 5.345, 19.947], [5.031, 10.451, 18.205], [2.138, 0.112, 23.358], [7.848, 7.176, 18.159], [6.444, 7.075, 19.614], [5.234, 3.847, 18.01], [10.213, 1.857, 20.106], [2.201, 1.84, 19.745], [0.836, 5.367, 23.725], [2.596, 7.081, 18.088], [8.526, 5.365, 23.776], [4.717, 5.362, 22.248], [3.715, 5.372, 18.517], [6.088, 1.866, 23.72], [4.349, 1.896, 16.354], [10.263, 5.407, 20.07], [9.168, 5.546, 18.226], [4.996, 8.808, 20.153], [8.856, 0.113, 21.967], [0.882, 0.112, 21.777], [6.131, 0.112, 21.767], [8.977, 8.89, 18.436], [9.968, 5.366, 22.252], [5.931, 3.02, 16.219], [7.546, 10.145, 13.859], [10.308, 0.184, 18.076], [9.003, 1.795, 14.833], [8.809, 5.004, 13.257], [6.129, 9.244, 15.58], [4.6, 3.424, 13.079], [2.619, 3.67, 18.08], [8.934, 8.457, 12.481], [7.8, 2.625, 16.911], [7.09, 5.569, 14.118], [0.927, 9.6, 15.588], [2.547, 10.476, 18.012], [0.661, 5.192, 14.568]]}, "structure_after_r2SCAN": {"cell_angstrom": [10.5, 10.5, 29.0], "elements": "O O O O Si O Si O O O O O Si O O Si Si Si O Si Si O O O Si O Si O O Si O O O Si O O O O O Si Si O O Si O O O O O Si Si O O O O O O Si Si O Si O O O Si Si O O Si O O Si O O Hf Hf O O O O O O O O O Hf Hf O Hf O Hf Hf Hf Hf O O Hf O Hf O O O O O O O O Hf Hf O Hf Hf Hf O O O Hf O O O O O O Hf O Hf O O O O O O Hf Hf O O O Hf O O O O Hf Hf Sc O O Tl O Tl Tl O Tl O Sc Tl O Tl", "tags": "10110000110111101011100100001110110111110001000101110100000011100101001011211212112221121211122221221211121222221122222121121111121221211112221211111111111111", "positions_angstrom": [[4.499, 5.624, 10.329], [8.443, 6.073, 7.761], [6.138, 5.682, 12.36], [5.65, 0.218, 11.951], [9.724, 2.888, 8.243], [2.887, 0.908, 7.947], [4.263, 3.494, 6.915], [10.034, 6.24, 5.751], [4.199, 9.576, 9.947], [2.537, 9.65, 11.86], [4.219, 4.968, 6.248], [9.8, 6.643, 9.869], [3.563, 1.755, 9.157], [6.897, 6.853, 9.999], [7.352, 7.368, 14.736], [7.697, 0.242, 5.772], [1.59, 0.1, 10.88], [8.454, 5.959, 6.128], [8.15, 0.656, 11.538], [8.674, 7.402, 15.716], [5.666, 6.497, 11.091], [3.634, 6.554, 8.11], [2.22, 6.694, 5.946], [0.943, 9.468, 9.884], [1.938, 1.7, 6.861], [7.77, 4.581, 5.538], [6.352, 8.117, 6.032], [4.83, 7.526, 5.888], [8.181, 4.816, 10.542], [5.456, 0.025, 10.364], [9.29, 2.846, 11.985], [3.028, 2.708, 6.159], [8.916, 8.835, 8.946], [8.273, 6.1, 9.451], [8.655, 2.882, 7.055], [9.357, 1.888, 9.49], [8.673, 5.89, 16.407], [9.852, 7.264, 18.434], [2.49, 1.386, 10.355], [9.405, 1.532, 11.081], [7.491, 9.409, 8.415], [9.236, 10.458, 5.329], [0.541, 7.594, 7.846], [3.559, 8.615, 11.076], [6.641, 9.567, 5.3], [3.904, 3.24, 8.507], [10.012, 4.357, 8.877], [6.751, 9.87, 9.731], [6.643, 8.289, 7.615], [3.173, 6.183, 9.586], [9.12, 4.437, 11.856], [4.878, 7.85, 11.675], [7.672, 0.173, 7.406], [2.646, 7.463, 10.426], [0.144, 10.117, 7.614], [0.609, 8.67, 5.445], [5.844, 3.1, 6.744], [0.024, 8.908, 8.694], [0.727, 7.261, 6.246], [7.322, 1.73, 5.22], [0.302, 5.323, 9.918], [0.284, 0.778, 11.55], [1.854, 5.258, 9.517], [1.306, 0.767, 5.689], [0.179, 10.134, 5.983], [7.02, 0.718, 12.761], [0.671, 2.4, 7.662], [0.161, 4.891, 11.469], [3.73, 6.478, 6.512], [7.495, 7.1, 5.486], [5.062, 1.416, 9.653], [7.357, 3.101, 6.127], [7.05, 5.215, 19.767], [6.955, 8.946, 20.17], [6.852, 7.209, 23.605], [0.608, 3.674, 19.858], [10.044, 7.569, 14.853], [8.0, 1.959, 24.032], [4.421, 2.005, 20.193], [8.326, 3.71, 22.22], [6.976, 2.091, 19.96], [9.716, 8.998, 20.345], [2.75, 5.456, 24.03], [0.352, 3.706, 22.027], [0.313, 8.958, 23.985], [0.589, 0.203, 19.875], [8.452, 1.873, 18.595], [8.001, 8.957, 24.033], [5.754, 3.713, 19.96], [5.601, 3.711, 22.02], [3.219, 8.895, 18.821], [3.17, 1.753, 18.451], [0.652, 7.2, 19.941], [6.852, 3.709, 23.606], [2.756, 8.963, 24.029], [5.56, 8.96, 23.974], [4.192, 8.961, 22.499], [9.61, 3.712, 18.412], [9.444, 8.96, 22.51], [2.755, 1.96, 24.029], [8.536, 8.768, 16.604], [3.071, 3.709, 22.212], [7.263, 0.148, 18.372], [4.525, 7.223, 18.43], [6.757, 2.176, 13.383], [3.076, 7.21, 22.22], [1.763, 8.959, 20.211], [4.191, 1.961, 22.499], [6.855, 0.208, 23.606], [0.311, 1.961, 23.987], [9.443, 1.96, 22.512], [1.605, 3.708, 23.61], [5.872, 0.19, 19.878], [5.622, 4.414, 14.997], [8.324, 7.212, 22.214], [5.555, 5.46, 23.977], [1.605, 7.209, 23.61], [5.602, 7.208, 22.018], [0.354, 7.212, 22.026], [4.471, 5.451, 20.401], [3.075, 0.212, 22.213], [1.758, 5.439, 20.212], [4.492, 10.525, 18.455], [1.61, 0.209, 23.611], [7.318, 7.238, 18.414], [5.911, 7.167, 19.867], [4.815, 4.156, 18.226], [9.687, 1.935, 20.351], [1.674, 1.912, 20.0], [0.307, 5.464, 23.978], [2.056, 7.174, 18.348], [7.998, 5.462, 24.029], [4.189, 5.459, 22.501], [3.19, 5.485, 18.786], [5.559, 1.962, 23.973], [3.919, 2.07, 16.671], [9.742, 5.505, 20.317], [8.65, 5.624, 18.502], [4.469, 8.907, 20.406], [8.328, 0.209, 22.22], [0.354, 0.208, 22.03], [5.603, 0.208, 22.02], [8.434, 8.962, 18.689], [9.439, 5.462, 22.505], [5.47, 3.235, 16.537], [7.55, 10.195, 13.875], [9.77, 0.259, 18.307], [8.678, 2.298, 14.937], [8.724, 4.982, 13.303], [6.076, 9.46, 15.68], [4.622, 3.313, 12.949], [2.147, 3.749, 18.365], [8.836, 8.393, 12.647], [7.322, 2.727, 17.143], [6.951, 5.526, 14.139], [0.27, 9.896, 15.854], [1.993, 10.554, 18.237], [0.431, 5.346, 14.926]]}, "run_times": ["melt and quench of 2 cells with the learned potential PET-MAD, 64 runs (158 atoms): 2,250 to 5,019 s each on 4 vCPUs (AMD EPYC, Intel Xeon).", "r²SCAN relaxation, 125 runs (158 atoms): 89 to 966 s each on 16 vCPUs (AMD EPYC, Intel Xeon).", "HSE06 single point, 4 runs (158 atoms): 521 to 695 s each on 16 vCPUs (AMD EPYC, Intel Xeon)."]}